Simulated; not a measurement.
{"formula": "Th6Mg23", "space_group": "Fm-3m", "property": "relaxed structure and formation energy", "method": {"name": "r²SCAN", "program": "our DFT code", "known_error": "On alloys and other crystals with few anions or none in our tests, it missed measured formation enthalpies by 0.05 eV per atom and volumes by 1.5% on average. Its competing phases and elements may have used any of our builds. Put on one zero, their energies agreed within 0.13 meV per atom in nine of ten, but about one magnetic run in fifty ended in another state."}, "notes": ["A learned potential took the relaxation's first steps, and DFT finished it. No distortion of lower symmetry was looked for, except any that an order of spins or orbitals brings, so the crystal may be unstable against one.", "The values with spin–orbit coupling rest on a further run, with no atom moved. All the others leave it out. In our tests on ThN and ThTe, the coupling raised the formation energy by 0.01 eV per atom in our DFT code, but by 0.06 and 0.03 in VASP.", "The hull is built from a list of measured and predicted phases of these elements, in the same method. Most of those were relaxed by a learned potential and then loosely by DFT, which in a few left the potential's cell as it was.", "In our tests the cohesive energies of Th to Cm missed by up to 1 eV per atom.", "The states at the Fermi level are averaged over about 0.1 eV.", "A label such as Mg1 counts that element's sites, in the structure's order.", "The formation energy is relative to fcc Th and hcp Mg.", "Our list of phases has no other structure of this formula, so none was compared.", "Thorium has no stable isotope, so this crystal is radioactive."], "values": {"formation_energy_eV_per_atom": -0.007, "energy_above_hull_meV_per_atom": 0, "cohesive_energy_eV_per_atom": 2.59, "band_gap_eV": 0.0, "states_at_fermi_level_per_eV_per_atom": 0.73, "unenhanced_sommerfeld_coefficient_mJ_per_K2_per_mol_of_atoms": 1.71, "density_g_per_cm3": 4.44, "volume_Å3_per_atom": 25.16, "magnetic_order": "none", "formation_energy_with_spin_orbit_eV_per_atom": -0.013, "band_gap_with_spin_orbit_eV": 0.0, "states_at_fermi_level_with_spin_orbit_per_eV_per_atom": 0.72, "dimensions_of_bonding": 3, "is_polar": false, "nearest_neighbours_Å": {"Mg–Mg": 2.92, "Th–Mg": 3.46}, "neighbours": {"Th": "12 Mg (4 at 3.46 and 8 at 3.69 Å) and 4 Th at 3.75 Å", "Mg1": "8 Mg at 2.97 Å [cube]", "Mg2": "8 Mg (4 at 2.92 and 4 at 3.14 Å) and 4 Th at 3.69 Å [icosahedron]", "Mg3": "10 Mg at 2.97 to 3.43 Å and 3 Th at 3.69 Å", "Mg4": "9 Mg (3 at 2.92, 3 at 3.16 and 3 at 3.20 Å) and 3 Th at 3.46 Å [icosahedron]"}, "lowest_mixture_of_other_formulas": [{"formula": "ThMg12", "space_group": "I4/mmm", "share_of_atoms": 0.859, "formation_energy_eV_per_atom": -0.008, "structure_is_by_analogy": true}, {"formula": "Th", "share_of_atoms": 0.141}], "energy_above_that_mixture_meV_per_atom": -1}, "structure": {"cell": {"a": 14.291}, "sites": [["Th", "24e", 0.3142, 0, 0], ["Mg", "4a", 0, 0, 0], ["Mg", "24d", 0, 0.25, 0.25], ["Mg", "32f", 0.1199, 0.1199, 0.1199], ["Mg", "32f", 0.3292, 0.3292, 0.3292]], "relaxed_in": "r²SCAN", "before_relaxation": {"source": "a calculated one from the Materials Project", "space_group": "Fm-3m", "cell": {"a": 14.278}, "sites": [["Th", "24e", 0.3146, 0, 0], ["Mg", "4a", 0, 0, 0], ["Mg", "24d", 0, 0.25, 0.25], ["Mg", "32f", 0.1198, 0.1198, 0.1198], ["Mg", "32f", 0.3296, 0.3296, 0.3296]]}}, "notes_on_the_results": {"notes": ["The relaxed crystal is itself among the listed phases, one from the Materials Project, and the Materials Project or the COD lists a sample in its space group.", "No lower state came from starting with parallel or opposed spins. The relaxation ended with a net 0.06 μB in its cell of 29 atoms, which counts as only a trace, so the final run had no spin."]}, "run_times": {"relaxation_and_ground_state": ["Our DFT code, r²SCAN single point, 2 runs (29 atoms): 19 s (4×4×4 k-mesh, light settings) and 42 s (16 k-points, spin-polarised) on 4 vCPUs (AMD EPYC).", "Our DFT code, r²SCAN single point, 8 runs: from 11 s (29 atoms, 5×5×5 k-mesh) to 47 s (58 atoms, 32 k-points, spin-polarised, light settings) on 16 vCPUs (AMD EPYC), summing to 3.7 min.", "Our DFT code, r²SCAN relaxation, 2 runs (29 atoms, 4×4×4 k-mesh, spin-polarised): 62 s (4 steps) and 68 s (5 steps) on 16 vCPUs (AMD EPYC).", "Our DFT code, r²SCAN single point with band energies (29 atoms, 4×4×4 k-mesh, bands at 32 k-points): 27 s on 16 vCPUs (AMD EPYC).", "Our DFT code, r²SCAN single point with density of states (29 atoms, 3×3×3 k-mesh, 6×6×6 k-mesh for the density of states): 11 s on 16 vCPUs (AMD EPYC).", "Our DFT code, r²SCAN+SOC single point with density of states (29 atoms, 3×3×3 k-mesh, 6×6×6 k-mesh for the density of states): 28 s on 16 vCPUs (AMD EPYC).", "Together these used 1.9 vCPU-hours."]}}